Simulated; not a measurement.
{"formula": "Mn3O4", "space_group": "I4_1/amd", "property": "how the gap and the moments change with volume and pressure", "method": {"name": "a calculation under pressure, starting from the crystal as relaxed in RPBE", "program": "our DFT code", "run_in": "RPBE", "as_run": ["Our DFT code calculated the response to pressure, in RPBE."], "in_general": "The crystal is held at 2% less and more volume, or 1% if its gap is narrow, with its shape and atoms relaxed, in the ground state's own method and magnetic order. The gap is that method's own, and not a hybrid's. No slope counts where the two sides differ widely, as when another band edge or spin state takes over. Our DFT code or VASP gives each cell's forces, stress, moments and levels. Our DFT code relaxes the atoms, and our own scripts do so for VASP, whose stress they correct for its cutoff. They also choose the cells and take differences."}, "notes": ["Our DFT code calculated the response to pressure, in RPBE."], "values": {"gap's_slope_with_the_logarithm_of_the_volume_in_eV": 3.41, "gap's_slope_with_pressure_in_meV_per_GPa": -37.7, "least_direct_gap's_slope_with_the_logarithm_of_the_volume_in_eV": 3.47, "growth_of_the_moments_for_1%_more_volume_in_%": 0.19, "bulk_modulus_under_hydrostatic_pressure_in_GPa": 90}, "structure": {"origin_choice": 2, "cell": {"a": 5.799, "c": 9.844}, "sites": [["Mn", "4a", 0, 0.75, 0.125], ["Mn", "8d", 0, 0, 0.5], ["O", "16h", 0, 0.0269, 0.2535]], "relaxed_in": "RPBE", "starting_structure": "a measured one from the Crystallography Open Database"}, "notes_on_the_results": {"notes": ["Under pressure: with 2% less and more volume (steps of 0.02 in ln V), and the shape and atoms relaxed, in the same magnetic order, the pressure changes by +1.96 and −1.66 GPa, which is a bulk modulus of 90.5 GPa. Each 1% of volume changes a by 0.13% and c by 0.73%.", "The RPBE gap changes by −70 meV when squeezed and by +66 meV when stretched, so dE/d ln V is 3.41 eV and dE/dP is −37.7 meV per GPa.", "The least direct gap changes by −72 meV when squeezed and by +67 meV when stretched, so its dE/d ln V is 3.47 eV and its dE/dP is −38.4 meV per GPa.", "The integral of the spin density's size, which is 1.76 μB per atom, changes by −0.41% when squeezed and by +0.36% when stretched, so d ln m/d ln V is 0.19."]}, "run_times": {"this_calculation": ["Our DFT code, RPBE relaxation in a fixed cell, 8 runs (14 atoms, 245 k-points, spin-polarised): from 39 s (3 steps) to 3.1 min (5 steps) on 16 vCPUs, summing to 12 min.", "Our DFT code, RPBE single point with band energies, 3 runs (14 atoms, 245 k-points, bands at 78 k-points, spin-polarised): 23 to 76 s each on 16 vCPUs, summing to 2.8 min.", "Together these used 4.0 vCPU-hours."]}}